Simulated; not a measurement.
{"formula": "SiC", "space_group": "F-43m", "property": "a dopant's or impurity's charge states, levels and formation energy", "of": {"defect": "Mo on C's site"}, "series": ["Guests on C's site in SiC (F-43m)", "Mo on C's site in different crystals"], "results": {"r²SCAN": {"method": {"name": "r²SCAN supercell at one k-point, searched from several starting structures in PBEsol, corrected for its size, and set against HSE06's band edges, with the energies of the states that are stable or nearly so from a larger supercell of 144 atoms", "program": "VASP 6.6.1 for the supercells and the alignment of the band edges, and our DFT code for the host's permittivities, gap in HSE06 and competing phases, with our own scripts for the search, the relaxations and the size correction", "known_error": "As it's run here, against 33 measured levels of 4d and 5d metals on a site (21 in Si or Ge), this method was 0.18 eV off on average, or 14% of the gap (35% at worst), and mostly too high, where guessing mid-gap is 26% off. Any that it didn't find in the gap (5) count as at its edge. That passed our mark. The tests of the method as it's run here weren't blind: the calculation, and our rules for which values count, were refined after results on those cases had been seen, though nothing was fitted to them. Formation energies were checked only for 8 interstitial 3d metals in Si, and were 0.43 eV (16%) from measured ones on average, and mostly too low.", "formation_energies": "They are VASP's, all lowered by 0.07 eV, which is our DFT code's difference from it on single points at a charge of +2, each with its own elements. That is because VASP's PAW files here are lighter."}, "values": {"host_band_gap_in_HSE06_eV": 2.23, "stable_charges": [2, 1, 0], "transition_levels": [{"charges": "+2/+1", "above_valence_band_eV": 1.34, "below_conduction_band_eV": 0.89}, {"charges": "+1/0", "above_valence_band_eV": 1.91, "below_conduction_band_eV": 0.32}], "formation_energy_with_fermi_level_at_valence_band_top_eV": {"+4": 5.54, "+3": 5.41, "+2": 5.34, "+1": 6.68, "0": 8.59, "-1": 11.31}, "formation_energy_with_fermi_level_in_mid_gap_eV": 7.57, "growth_for_these_energies": {"favours_the_defect": "most", "chemical_potentials_from_elements_at_0_K_eV": {"Mo": -0.31, "C": -0.04}, "in_equilibrium_with": ["solid Mo₅Si₃ from the Materials Project", "solid MoSi₂ from the Materials Project"]}, "unpaired_electrons": {"+2": 0, "+1": 1, "0": 2}, "capture_of_a_carrier": {"charge_before": 1, "captures": "hole", "zero_phonon_line_eV": 1.34, "relaxation_energy_eV": 0.33, "mean_phonon_energy_meV": 69, "huang_rhys_factor": 4.7, "classical_barrier_to_nonradiative_capture_eV": 0.77, "emission_peak_if_radiative_eV": 1.01, "emission_width_at_300_K_eV": 0.38}}, "bader_charges": {"method": "Bader's partition of r²SCAN's density in our DFT code, on VASP's structures and spins, in units of e. They are usually much smaller than formal charges.", "by_the_cell's_charge": {"+2": {"guest": -0.42, "atom_that_it_replaces": -2.89, "nearest_neighbours": [{"element": "Si", "count": 4, "mean_charge": 2.43, "in_the_perfect_crystal": 2.89}, {"element": "C", "count": 3, "mean_charge": -2.75, "in_the_perfect_crystal": -2.89}]}, "+1": {"guest": -0.57, "atom_that_it_replaces": -2.89, "nearest_neighbours": [{"element": "Si", "count": 4, "mean_charge": 2.37, "in_the_perfect_crystal": 2.89}, {"element": "C", "count": 3, "mean_charge": -2.79, "in_the_perfect_crystal": -2.89}]}, "0": {"guest": -0.68, "atom_that_it_replaces": -2.89, "nearest_neighbours": [{"element": "Si", "count": 4, "mean_charge": 2.3, "in_the_perfect_crystal": 2.89}, {"element": "C", "count": 3, "mean_charge": -2.81, "in_the_perfect_crystal": -2.89}]}}}, "second_code": {"method": "Our DFT code repeated the stable states in r²SCAN as single points on VASP's structures and spins, with its own PAW files and its own energies of the elements. It then searched each for a lower electronic state, with the spin free and the atoms held. The structures, the band edges, any change in a larger supercell and any hydrogen-like estimate are taken from the first calculation, so those aren't checked.", "levels_above_valence_band": {"(+2/+1)": {"VASP_eV": 1.34, "dft_eV": 1.33, "difference_as_percent_of_the_gap": -0.2}, "(+1/0)": {"VASP_eV": 1.91, "dft_eV": 1.9, "difference_as_percent_of_the_gap": -0.3}}, "formation_energy_from_the_elements_in_mid_gap": {"VASP_eV": 7.37, "dft_eV": 7.3, "difference_as_percent": -0.9}, "search_by_charge": {"+2": "It found no state more than 0.05 eV lower.", "+1": "It found no state more than 0.05 eV lower.", "0": "It found no state more than 0.05 eV lower."}}, "g0w0": {"method": "Our DFT code ran G₀W₀ from r²SCAN, without spin–orbit coupling, on the host's own cell, with a k-mesh of 6×6×6, and on the defect's closed shells, with the supercell's 72 sites and one k-point. A closed shell's quasiparticle gives the level with the atoms held, and our own code corrects that for the cell's size, taking its charge as a point. VASP's energy of the relaxation that follows is added where an electron leaves, and subtracted where one arrives. A level that takes several electrons at once is the mean of its steps. These levels weren't converged in the cell's size or checked against measurements, and a d or f level can depend strongly on the functional from which G₀W₀ starts.", "host's_gap_eV": 2.59, "levels": {"(+2/+1)": {"r²SCAN's_level_as_percent_of_HSE06's_gap": 60, "G₀W₀'s_level_above_its_valence_band_eV": 1.31, "as_percent_of_its_gap": 51, "steps": [{"from_charge": 2, "to_charge": 1, "G₀W₀'s_level_with_the_atoms_held_eV": 1.63, "r²SCAN's_relaxation_energy_eV": 0.35, "change_in_a_larger_supercell_eV": 0.03}]}}}}, "HSE06": {"method": {"name": "HSE06 supercell at one k-point, with the atoms relaxed from where r²SCAN left them after a search in PBEsol, and corrected for its size, with r²SCAN's changes of energy in a larger supercell of 144 atoms", "program": "Our DFT code, after the semilocal runs in VASP 6.6.1, with our own scripts for the search, the relaxations and the size correction", "known_error": "As it's run here, against 33 measured levels of 4d and 5d metals on a site (21 in Si or Ge), this method was 0.12 eV off on average, or 10% of the gap (32% at worst), and mostly too high, where guessing mid-gap is 26% off. Any that it didn't find in the gap (6) count as at its edge. That passed our mark. The tests of the method as it's run here weren't blind: the calculation, and our rules for which values count, were refined after results on those cases had been seen, though nothing was fitted to them."}, "values": {"host_band_gap_eV": 2.23, "stable_charges": [2, 1, 0], "transition_levels": [{"charges": "+2/+1", "above_valence_band_eV": 1.18, "below_conduction_band_eV": 1.05}, {"charges": "+1/0", "above_valence_band_eV": 1.8, "below_conduction_band_eV": 0.43}], "capture_of_a_carrier": {"charge_before": 1, "captures": "hole", "zero_phonon_line_eV": 1.18, "relaxation_energy_eV": 0.37, "mean_phonon_energy_meV": 66, "huang_rhys_factor": 5.7, "classical_barrier_to_nonradiative_capture_eV": 0.43, "emission_peak_if_radiative_eV": 0.8, "emission_width_at_300_K_eV": 0.4}}}, "DD-RSH-CAM": {"method": {"name": "DD-RSH-CAM supercell at one k-point, with the atoms relaxed from where r²SCAN left them after a search in PBEsol, and corrected for its size, with r²SCAN's changes of energy in a larger supercell of 144 atoms", "program": "Our DFT code, after the semilocal runs in VASP 6.6.1, with our own scripts for the search, the relaxations and the size correction", "known_error": "As it's run here, against 31 measured levels of 4d and 5d metals on a site (21 in Si or Ge), this method was 0.17 eV off on average, or 13% of the gap (32% at worst), and mostly too high, where guessing mid-gap is 25% off. Any that it didn't find in the gap (6) count as at its edge. That passed our mark. It gave no value for 2 more. The tests of the method as it's run here weren't blind: the calculation, and our rules for which values count, were refined after results on those cases had been seen, though nothing was fitted to them."}, "values": {"host_band_gap_eV": 2.44, "stable_charges": [2, 1, 0], "transition_levels": [{"charges": "+2/+1", "above_valence_band_eV": 1.33, "below_conduction_band_eV": 1.11}, {"charges": "+1/0", "above_valence_band_eV": 1.93, "below_conduction_band_eV": 0.51}], "capture_of_a_carrier": {"charge_before": 1, "captures": "hole", "zero_phonon_line_eV": 1.33, "relaxation_energy_eV": 0.37, "mean_phonon_energy_meV": 65, "huang_rhys_factor": 5.7, "classical_barrier_to_nonradiative_capture_eV": 0.61, "emission_peak_if_radiative_eV": 0.96, "emission_width_at_300_K_eV": 0.4}}}}, "agreement": "The functionals r²SCAN, HSE06 and DD-RSH-CAM agree that this defect can turn positive (a donor level), and that it is stable at a charge of +2, +1 and 0. A level counts here however deep it is, and needn't dope the crystal. Of the levels that can be compared, (+2/+1) differs most: r²SCAN, HSE06 and DD-RSH-CAM put it 60%, 53% and 55% of the way up their gaps, and differ by 7% of the gap. These results aren't independent: the hybrids start from r²SCAN's structures and spins, or from each other's, and try no other charge, and r²SCAN takes HSE06's band edges.", "formation_energy_from_the_elements_in_mid_gap": {"about": "The guest comes from its element at 0 K, and any atom that it replaces returns to its own, so no compound limits their chemical potentials. The Fermi level is in the middle of HSE06's gap, and each method has its own lowest charge there. The elements have r²SCAN's structures and magnetic orders in each method, but for weak moments and moves worth under 0.05 eV, and any change that r²SCAN found in a larger supercell is added in each. Unless it's noted otherwise, the r²SCAN and rev-vdW-DF2 values are VASP's, shifted by our DFT code's difference from it on single points in r²SCAN. The HSE06 value comes from the same code and supercells as its levels, with no dispersion forces. The rev-vdW-DF2 value comes from single points in VASP on r²SCAN's structures and spins, at each charge within 0.5 eV of the lowest in r²SCAN. HSE06's and rev-vdW-DF2's formation energies haven't been checked against measurements. HSE06's value rests on elemental Mo, and a hybrid is poorly suited to a metal with partly filled d bands.", "r²SCAN": {"program": "VASP, shifted towards our DFT code", "charge": 2, "energy_eV": 7.3}, "HSE06": {"program": "our DFT code", "charge": 2, "energy_eV": 7.23, "by_charge_with_fermi_level_at_valence_band_top_eV": {"+2": 5.0, "+1": 6.18, "0": 7.98}}, "rev-vdW-DF2": {"program": "VASP, shifted towards our DFT code", "charge": 2, "energy_eV": 7.16}, "agreement": {"on_the_sign": "they agree", "spread_eV": 0.14, "spread_as_percent_of_the_mean_size": 2}}, "explaining_quantities": {"about": "These are for the first supercell, and the charges that came out stable, except those whose energy is only an estimate. Each functional relaxes from the last one's structure, and stops once it's predicted to gain under 8 meV more (16 in r²SCAN, after its first step), so distances may be a few hundredths of an Å off its own minimum, or still the last one's. One k-point can split bonds that should be equal, by as much as 6% for a soft centre in a narrow gap, and so a splitting of that size doesn't show a real distortion. A guest's move off its site may be false too. Orbitals are Kohn–Sham ones at the supercell's one k-point, which misses the band edges, and count from that functional's own valence-band top with no correction for the cell's charge, so they aren't transition levels. The nearest atoms needn't all be bonded.", "host_band_edges_on_r²SCAN's_structure_with_the_mean_potentials_aligned": {"r²SCAN": {"valence_band_top_eV": 0.0, "conduction_band_bottom_eV": 1.72}, "HSE06": {"valence_band_top_eV": -0.49, "conduction_band_bottom_eV": 1.74}}, "host_static_permittivity_in_r²SCAN_principal_values": [9.9, 9.9, 9.9], "r²SCAN": {"moments_and_shares": "within VASP's atomic spheres", "nearest_atoms_of_the_replaced_atom_Å": {"Si": [1.89, 1.89, 1.89, 1.89]}, "by_charge": {"+2": {"nearest_atoms_Å": {"Si": [2.26, 2.26, 2.26, 2.7], "C": [2.36, 2.36, 2.36]}, "guest_off_its_site_Å": 0.94, "largest_move_of_a_host_atom_Å": 0.48, "the_cell's_moment_μB": 0, "highest_filled_orbital": {"eV": 0.04, "percent_on_the_guest": 43}, "lowest_empty_orbital": {"eV": 1.59, "percent_on_the_guest": 70}}, "+1": {"nearest_atoms_Å": {"Si": [2.23, 2.25, 2.26, 2.68], "C": [2.34, 2.36, 2.38]}, "guest_off_its_site_Å": 0.98, "largest_move_of_a_host_atom_Å": 0.49, "the_cell's_moment_μB": 1, "moment_on_the_guest_μB": 0.56, "highest_filled_orbital": {"eV": 1.15, "percent_on_the_guest": 66}, "lowest_empty_orbital": {"eV": 1.82, "percent_on_the_guest": 71}}, "0": {"nearest_atoms_Å": {"Si": [2.22, 2.23, 2.23, 2.66], "C": [2.34, 2.35, 2.35]}, "guest_off_its_site_Å": 1.03, "largest_move_of_a_host_atom_Å": 0.41, "the_cell's_moment_μB": 2, "moment_on_the_guest_μB": 1.09, "highest_filled_orbital": {"eV": 1.41, "percent_on_the_guest": 68}, "lowest_empty_orbital": {"eV": 2.27, "percent_on_the_guest": 48}}}}, "HSE06": {"moments_and_shares": "Hirshfeld's and Voronoi's, in our DFT code", "nearest_atoms_of_the_replaced_atom_Å": {"Si": [1.89, 1.89, 1.89, 1.89]}, "by_charge": {"+2": {"nearest_atoms_Å": {"Si": [2.25, 2.26, 2.26, 2.71], "C": [2.33, 2.34, 2.34]}, "guest_off_its_site_Å": 0.95, "largest_move_of_a_host_atom_Å": 0.47, "the_cell's_moment_μB": 0, "highest_filled_orbital": {"eV": 0.08, "percent_on_the_guest": 23}, "lowest_empty_orbital": {"eV": 2.26, "percent_on_the_guest": 40}}, "+1": {"nearest_atoms_Å": {"Si": [2.22, 2.25, 2.25, 2.69, 2.76], "C": [2.31, 2.33, 2.36]}, "guest_off_its_site_Å": 1.01, "largest_move_of_a_host_atom_Å": 0.47, "the_cell's_moment_μB": 1, "moment_on_the_guest_μB": 0.53, "highest_filled_orbital": {"eV": 1.11, "percent_on_the_guest": 40}, "lowest_empty_orbital": {"eV": 2.54, "percent_on_the_guest": 36}}, "0": {"nearest_atoms_Å": {"Si": [2.22, 2.23, 2.23, 2.67, 2.76, 2.76, 2.77], "C": [2.32, 2.33, 2.33]}, "guest_off_its_site_Å": 1.05, "largest_move_of_a_host_atom_Å": 0.41, "the_cell's_moment_μB": 2, "moment_on_the_guest_μB": 1.03, "highest_filled_orbital": {"eV": 1.45, "percent_on_the_guest": 41}, "lowest_empty_orbital": {"eV": 2.82, "percent_on_the_guest": 15}}}}, "DD-RSH-CAM": {"moments_and_shares": "Hirshfeld's and Voronoi's, in our DFT code", "nearest_atoms_of_the_replaced_atom_Å": {"Si": [1.89, 1.89, 1.89, 1.89]}, "by_charge": {"+2": {"nearest_atoms_Å": {"Si": [2.25, 2.25, 2.25, 2.71], "C": [2.34, 2.34, 2.35]}, "guest_off_its_site_Å": 0.95, "largest_move_of_a_host_atom_Å": 0.47, "the_cell's_moment_μB": 0, "highest_filled_orbital": {"eV": 0.05, "percent_on_the_guest": 22}, "lowest_empty_orbital": {"eV": 2.58, "percent_on_the_guest": 38}}, "+1": {"nearest_atoms_Å": {"Si": [2.22, 2.24, 2.25, 2.69, 2.76], "C": [2.31, 2.33, 2.36]}, "guest_off_its_site_Å": 1.01, "largest_move_of_a_host_atom_Å": 0.47, "the_cell's_moment_μB": 1, "moment_on_the_guest_μB": 0.54, "highest_filled_orbital": {"eV": 1.08, "percent_on_the_guest": 40}, "lowest_empty_orbital": {"eV": 2.83, "percent_on_the_guest": 33}}, "0": {"nearest_atoms_Å": {"Si": [2.22, 2.23, 2.23, 2.67, 2.76, 2.76, 2.77], "C": [2.32, 2.33, 2.33]}, "guest_off_its_site_Å": 1.05, "largest_move_of_a_host_atom_Å": 0.4, "the_cell's_moment_μB": 2, "moment_on_the_guest_μB": 1.06, "highest_filled_orbital": {"eV": 1.41, "percent_on_the_guest": 41}, "lowest_empty_orbital": {"eV": 3.08, "percent_on_the_guest": 13}}}}}, "structure": {"host": {"relaxed_in": "r²SCAN", "relaxed_by": "our DFT code", "cell": {"a": 4.357}, "sites": [["Si", "4a", 0, 0, 0], ["C", "4c", 0.25, 0.25, 0.25]], "starting_structure": "a measured one from the Crystallography Open Database"}, "defect_in_r²SCAN": {"supercell_vectors_Å": [[0.0, -4.357, 8.713], [8.713, 0.0, 4.357], [-4.357, 8.713, 0.0]], "the_16_nearest_atoms_from_the_guest_by_charge_Å": {"+2": [["Si", -2.01, 0.75, 0.72], ["Si", 0.74, -2.01, 0.74], ["Si", 0.73, 0.74, -2.01], ["C", 1.63, -0.53, 1.62], ["C", -0.53, 1.64, 1.61], ["C", 1.63, 1.63, -0.54], ["Si", -1.57, -1.54, -1.56], ["Si", 0.54, 0.57, 2.76], ["Si", 2.78, 0.55, 0.53], ["Si", 0.56, 2.78, 0.54], ["C", -0.58, -2.79, 1.71], ["C", 1.71, -2.8, -0.57], ["C", 1.72, -0.56, -2.81], ["C", -2.82, -0.55, 1.7], ["C", -0.57, 1.72, -2.82], ["C", -2.82, 1.73, -0.57]], "+1": [["Si", -2.0, -0.63, -0.75], ["Si", 0.79, -0.58, 2.02], ["Si", 0.71, 2.04, -0.65], ["C", -0.54, -1.58, -1.64], ["C", 1.68, -1.56, 0.57], ["C", 1.64, 0.61, -1.62], ["Si", -1.49, 1.62, 1.53], ["Si", 0.57, -2.68, -0.53], ["Si", 0.56, -0.47, -2.75], ["Si", 2.78, -0.46, -0.54], ["C", -2.77, -1.62, 0.58], ["C", -0.51, -1.61, 2.81], ["C", -2.82, 0.67, -1.73], ["C", -0.53, 2.9, -1.7], ["C", 1.78, 0.67, 2.86], ["C", 1.74, 2.91, 0.57]], "0": [["Si", -2.04, -0.62, -0.63], ["Si", 0.64, 2.04, -0.64], ["Si", 0.65, -0.62, 2.04], ["C", -0.61, -1.6, -1.6], ["C", 1.61, -1.6, 0.62], ["C", 1.6, 0.62, -1.61], ["Si", -1.53, 1.55, 1.53], ["Si", 2.7, -0.47, -0.5], ["Si", 0.48, -2.7, -0.48], ["Si", 0.49, -0.5, -2.7], ["C", -2.87, -1.66, 0.62], ["C", -0.6, -1.66, 2.9], ["C", -2.89, 0.63, -1.67], ["C", 1.69, 0.63, 2.89], ["C", 1.67, 2.9, 0.6], ["C", -0.61, 2.9, -1.68]]}}}, "notes": {"on all the methods": ["Charges from +4 to −2 were calculated, in a supercell of 72 atoms whose images lie 9.7 Å apart. There, at one mean-value k-point, away from Γ, VASP relaxed 106 defect structures with PBEsol, and then, with r²SCAN, the best at each charge that the defect held. A relaxation stops, often at its first step in the second functional, once it is predicted to gain under 4 meV more in the first or 8 meV in the second (16 after its first step), and that gain is counted. One that runs out of steps may have up to 50 meV left. The size correction (after Kumagai and Oba) uses a static permittivity of 9.9. Of the structures in PBEsol, 72 began from random distortions, at charges of +4, +3, +2, +1, 0 and −1. Where PBEsol left other forms near the best there, the lowest few were relaxed in r²SCAN too. Last, two in PBEsol began from the best structure of a nearby charge. That stage found no clearly lower state that is counted.", "Only the nearest neighbours are listed, so longer bonds may be left out.", "Every value leaves out spin–orbit coupling, which in r²SCAN hardly changes the host's gap.", "The host was relaxed with its symmetry kept. On a coarser k-mesh that both codes took, VASP's gap with the supercell's PAW files differs from our DFT code's in HSE06 by +0.004 eV (+0.2%), and in DD-RSH-CAM by +0.025 eV (+1.0%).", "DD-RSH-CAM's share of exact exchange comes from the electronic permittivity in r²SCAN, and wasn't made self-consistent. Fitted to the screening in the random-phase approximation on r²SCAN's bands, its inverse range is 1.45 Å⁻¹.", "The search can still miss a lower structure. In 91 settled defects of a random sample, twelve further random starting structures at each charge that they held lowered the least energy at some Fermi level by over 0.1 eV in 11, in r²SCAN's first supercell. The median of those falls was 0.4 eV (17% of the gap), and the largest 1.9 eV. Counting unstable charges too, 27 of 424 states fell by over 0.1 eV. This record's values include no such further random structures.", "To scale any error here, 0.1 eV is 4.5% of this crystal's gap in HSE06. The tests and other runs of ours that the methods' notes cite mostly used earlier builds of the programs."], "on r²SCAN": ["Aligned by the mean electrostatic potential, HSE06's valence-band top lies 0.49 eV below r²SCAN's, and its conduction-band bottom 0.01 eV above r²SCAN's, whose gap is 1.72 eV with the supercell's settings. Unless it is said below, a deep level stays put while those edges move, so its depth changes by that edge's shift.", "With r²SCAN, VASP also relaxed the states that are stable or nearly so in a larger supercell, of 144 atoms whose images lie 12.7 Å apart, and corrected them likewise. That changed their energies by −0.01 eV at +4, +0.03 eV at +3, +0.03 eV at +2, +0.06 eV at +1 and +0.05 eV at 0. The results include those changes, while the structures and the relaxation that follows a capture are the first cell's. Any other charge takes the change of the nearest one that was repeated. Counting from the valence-band top, the first cell alone gave (+2/+1) at 1.31 eV; (+1/0) at 1.91 eV.", "No negative state was found to be stable in the gap (though the crossing (0/−1) lies only 0.50 eV inside the conduction band).", "At a charge of +2, it has 4 Si at 2.26 to 2.70 Å and 3 C at 2.36 Å, where C had 4 Si at 1.89 Å, and lies 0.9 Å off the site. At a charge of +1, with one unpaired electron and 75% of the atoms' spin on one Mo, it has 4 Si at 2.23 to 2.68 Å and 3 C at 2.34 to 2.38 Å, where C had 4 Si at 1.89 Å, and lies 1.0 Å off the site. At a charge of 0, with two unpaired electrons and 76% of the atoms' spin on one Mo, it has 4 Si at 2.22 to 2.66 Å and 3 C at 2.35 Å, where C had 4 Si at 1.89 Å, and lies 1.0 Å off the site.", "At a charge of +1 the defect can capture a hole from the valence-band top, which frees 1.34 eV. The atoms then move, by 1.2 amu^½ Å in mass-weighted distance, and give 0.33 eV to phonons, so the emission peaks at 1.01 eV. Of that relaxation, 0.12 eV is the correction for the cell's size, mostly for the ions' polarisation beyond it. The motion and its forces are only those within the cell. By the forces that set off that motion, the phonons' mean energy is 69 meV, and so the Huang–Rhys factor is 4.7. That makes the band 0.36 eV wide at half its height in the cold, and 0.38 eV at 300 K. The two states' parabolas cross 0.77 eV up, which is the classical barrier to capture without light. Any error in HSE06's gap passes into these energies. Stiff modes rule the phonons' mean energy, so the Huang–Rhys factor is a lower bound. This isn't the light of a transition within Mo's own d or f shells, which wasn't calculated. In our tests of an earlier version of this method in GaN, emission peaks were 0.15 to 0.9 eV too low, or 4 to 26% of its gap.", "Where Mo has a partly filled d or f shell, its levels are less sure, since r²SCAN misplaces such a shell.", "With the Fermi level at the valence-band top, the formation energy is 14.51 eV at a charge of −2. By these runs that charge is never stable, and in a larger cell the defect may not keep it.", "The supercell's shape and volume were held, and the strain around this Mo reaches its images, so the formation energies may be too high or too low.", "The size correction reaches 3.9 eV in the first supercell, so the energy at a charge of +4 and +3 is less sure.", "The chemical potentials rest on energies at 0 K in r²SCAN, by our DFT code, of the elements, the host and any competing phases, each relaxed within its symmetry and searched for lower magnetic states in small cells. Those phases were picked from lists of known and predicted crystals by earlier calculations and learned potentials' estimates, so one may have been missed. Unmeasured cells that seem to be only the host with a little of the guest weren't counted."], "on HSE06": ["Our DFT code then relaxed the perfect cell and seven of the defect's structures in HSE06, on the same lattice. The perfect cell's atoms hardly moved. The valence-band top is the perfect cell's highest level, moved by HSE06's step from its k-point to the true top, and the gap of 2.2 eV is HSE06's by our DFT code.", "At each structure's end our DFT code searched for a lower electronic state, with the net spin free. The atoms were held in that search, so it can miss a state that is lower only once they have moved. For the states that count it found none more than 0.03 eV lower.", "With r²SCAN, VASP also relaxed the states that are stable or nearly so in a larger supercell, of 144 atoms whose images lie 12.7 Å apart, and corrected them likewise. That changed their energies by −0.01 eV at +4, +0.03 eV at +3, +0.03 eV at +2, +0.06 eV at +1 and +0.05 eV at 0. HSE06 wasn't run in that cell, and its energies at those charges are given the same changes. Any other charge takes the change of the nearest one that was repeated.", "As the Fermi level rises through the gap, the defect's charge goes from +2 to +1, then 0. (+2/+1) lies 1.18 eV above the valence-band top and 1.05 eV below the conduction-band bottom. (+1/0) lies 1.80 eV above the valence-band top and 0.43 eV below the conduction-band bottom. No negative state was found to be stable in the gap (though the crossing (0/−1) lies only 0.38 eV inside the conduction band).", "Counting from the valence-band top, the study from r²SCAN's energies, in the same gap, has (+2/+1) at 1.34 eV; (+1/0) at 1.91 eV.", "At a charge of +2, it has 4 Si at 2.25 to 2.71 Å and 3 C at 2.34 Å, where C had 4 Si at 1.89 Å, and lies 1.0 Å off the site. At a charge of +1, with one unpaired electron and 52% of the atoms' spin on one Mo, it has 4 Si at 2.22 to 2.69 Å and 3 C at 2.31 to 2.36 Å, where C had 4 Si at 1.89 Å, and lies 1.0 Å off the site. At a charge of 0, with two unpaired electrons and 52% of the atoms' spin on one Mo, it has 4 Si at 2.22 to 2.67 Å and 3 C at 2.32 Å, where C had 4 Si at 1.89 Å, and lies 1.1 Å off the site.", "The defect's own relaxation in HSE06 gained 0.03 eV at +4, 0.01 eV at +3, 0.01 eV at +2, 0.02 eV at +1, 0.01 eV at 0, 0.01 eV at −1 and 0.01 eV at −2.", "At a charge of +1 the defect can capture a hole from the valence-band top, which frees 1.18 eV. The atoms then move, by 1.5 amu^½ Å in mass-weighted distance, and give 0.37 eV to phonons, so the emission peaks at 0.80 eV. Of that relaxation, 0.12 eV is the correction for the cell's size, mostly for the ions' polarisation beyond it. The motion and its forces are only those within the cell. By the forces that set off that motion, the phonons' mean energy is 66 meV, and so the Huang–Rhys factor is 5.7. That makes the band 0.37 eV wide at half its height in the cold, and 0.40 eV at 300 K. The two states' parabolas cross 0.43 eV up, which is the classical barrier to capture without light. Any error in HSE06's gap passes into these energies. Stiff modes rule the phonons' mean energy, so the Huang–Rhys factor is a lower bound. This isn't the light of a transition within Mo's own d or f shells, which wasn't calculated. This hybrid's light, as it's calculated here, wasn't checked against measurement.", "Where Mo has a partly filled d or f shell, its levels are less sure, since its starting structures and spins come from semilocal functionals, and a hybrid too can misplace such a shell."], "on DD-RSH-CAM": ["Our DFT code then relaxed the perfect cell and seven of the defect's structures in DD-RSH-CAM, on the same lattice. The perfect cell's atoms hardly moved. The valence-band top is the perfect cell's highest level, moved by DD-RSH-CAM's step from its k-point to the true top, and the gap of 2.4 eV is DD-RSH-CAM's by our DFT code. DD-RSH-CAM's share of exact exchange falls from 100% at short range to 15% at long range, which is the inverse of the crystal's electronic permittivity, and is half way between at 0.3 Å.", "At each structure's end our DFT code searched for a lower electronic state, with the net spin free. The atoms were held in that search, so it can miss a state that is lower only once they have moved. For the states that count it found none more than 0.03 eV lower.", "With r²SCAN, VASP also relaxed the states that are stable or nearly so in a larger supercell, of 144 atoms whose images lie 12.7 Å apart, and corrected them likewise. That changed their energies by −0.01 eV at +4, +0.03 eV at +3, +0.03 eV at +2, +0.06 eV at +1 and +0.05 eV at 0. DD-RSH-CAM wasn't run in that cell, and its energies at those charges are given the same changes. Any other charge takes the change of the nearest one that was repeated.", "As the Fermi level rises through the gap, the defect's charge goes from +2 to +1, then 0. (+2/+1) lies 1.33 eV above the valence-band top and 1.11 eV below the conduction-band bottom. (+1/0) lies 1.93 eV above the valence-band top and 0.51 eV below the conduction-band bottom. No negative state was found to be stable in the gap (though the crossing (0/−1) lies only 0.31 eV inside the conduction band).", "Counting from the valence-band top, the study from r²SCAN's energies, in HSE06's gap of 2.2 eV, has (+2/+1) at 1.34 eV; (+1/0) at 1.91 eV. That puts (+2/+1) 0.89 eV and (+1/0) 0.32 eV below HSE06's conduction-band bottom.", "At a charge of +2, it has 4 Si at 2.25 to 2.71 Å and 3 C at 2.34 Å, where C had 4 Si at 1.89 Å, and lies 0.9 Å off the site. At a charge of +1, with one unpaired electron and 53% of the atoms' spin on one Mo, it has 4 Si at 2.22 to 2.69 Å and 3 C at 2.31 to 2.36 Å, where C had 4 Si at 1.89 Å, and lies 1.0 Å off the site. At a charge of 0, with two unpaired electrons and 53% of the atoms' spin on one Mo, it has 4 Si at 2.22 to 2.67 Å and 3 C at 2.33 Å, where C had 4 Si at 1.89 Å, and lies 1.1 Å off the site.", "The defect's own relaxation in DD-RSH-CAM gained 0.03 eV at +4, 0.01 eV at +3, 0.01 eV at +2, 0.02 eV at +1, 0.01 eV at 0, 0.01 eV at −1 and 0.01 eV at −2.", "At a charge of +1 the defect can capture a hole from the valence-band top, which frees 1.33 eV. The atoms then move, by 1.5 amu^½ Å in mass-weighted distance, and give 0.37 eV to phonons, so the emission peaks at 0.96 eV. Of that relaxation, 0.12 eV is the correction for the cell's size, mostly for the ions' polarisation beyond it. The motion and its forces are only those within the cell. By the forces that set off that motion, the phonons' mean energy is 65 meV, and so the Huang–Rhys factor is 5.7. That makes the band 0.37 eV wide at half its height in the cold, and 0.40 eV at 300 K. The two states' parabolas cross 0.61 eV up, which is the classical barrier to capture without light. Any error in DD-RSH-CAM's gap passes into these energies. Stiff modes rule the phonons' mean energy, so the Huang–Rhys factor is a lower bound. This isn't the light of a transition within Mo's own d or f shells, which wasn't calculated. This hybrid's light, as it's calculated here, wasn't checked against measurement.", "Where Mo has a partly filled d or f shell, its levels are less sure, since its starting structures and spins come from semilocal functionals, and a hybrid too can misplace such a shell."]}, "run_times": ["HSE06 single point, with a search for lower states, in our DFT code (72 atoms): 85 s on 8 vCPUs (AMD EPYC).", "HSE06 relaxation, with a search for lower states, in our DFT code, 2 runs (72 atoms): 34 to 127 s each on 8 vCPUs (AMD EPYC).", "HSE06 band edges of the host in our DFT code (2 atoms): 5 s on 16 vCPUs (AMD EPYC).", "HSE06 relaxation, with a search for lower states, in our DFT code, 7 runs (72 atoms): 13 to 24 s each on one H200.", "DD-RSH-CAM single point, with a search for lower states, in our DFT code (72 atoms): 107 s on 8 vCPUs (AMD EPYC).", "DD-RSH-CAM relaxation, with a search for lower states, in our DFT code, 2 runs (72 atoms): 48 to 650 s each on 8 vCPUs (AMD EPYC, Intel Xeon).", "DD-RSH-CAM band edges of the host in our DFT code (2 atoms): 7 s on 16 vCPUs (AMD EPYC).", "DD-RSH-CAM relaxation, with a search for lower states, in our DFT code, 7 runs (72 atoms): 23 to 38 s each on one H200.", "HSE06 single point, with a search for lower states, in our DFT code (72 atoms): 9 s on one H200.", "DD-RSH-CAM single point, with a search for lower states, in our DFT code (72 atoms): 16 s on one H200.", "HSE06 single point of a reference in our DFT code, 2 runs (1 to 4 atoms): 16 to 22 s each on 8 vCPUs (AMD EPYC).", "r²SCAN single point, with a search for lower states, in our DFT code, 4 runs (72 atoms): 24 to 57 s each on 8 vCPUs (AMD EPYC).", "r²SCAN single point of a reference in our DFT code, 2 runs (1 to 4 atoms): 4 to 5 s each on 8 vCPUs (AMD EPYC).", "G₀W₀ of the host in our DFT code (2 atoms): 7 s on 16 vCPUs (AMD EPYC).", "G₀W₀ of a doped supercell in our DFT code (72 atoms): 19 s on 16 vCPUs (AMD EPYC)."]}